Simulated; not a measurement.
{"property": "formation energy and charge levels of a defect in a 2D semiconductor or insulator", "host": "monolayer PtSe₂ (1T)", "formula": "PtSe2", "defect": "Ru on a site of Pt beside O on a site of Se", "symbol": "Ru_Pt–O_Se", "series": ["Atoms on a site of Pt, beside O on a site of Se, in monolayer PtSe₂, with what is put in changing", "Monolayers with Ru on the site of a cation beside O on the site of an anion, with the host changing"], "method": "Plane-wave PAW DFT in our DFT code, on a free-standing monolayer that repeats only in its plane, with no symmetry and no vibrations. r²SCAN+rVV10 made 78 rough relaxations in a cell of 36 sites at one k-point, from different sites, remade bonds, random moves and net spins, and from the lowest neutral shapes among 120 relaxations in a learned potential. The search had no starts from the learned potential PET-MAD. In 3,051 other cases its starts gave a neutral form over 0.1 eV (4% of a typical gap) below the other first starts' in 1.0%, and such a form of another defect in 2.4%. That test covered only neutral states. r²SCAN+rVV10 relaxed the lowest few at each charge in the main cell of 75 sites at Γ, and HSE06, which has no dispersion here, relaxed the lowest few of those, and each charge's shape at the next. r²SCAN+rVV10 also tried HSE06's lowest. rev-vdW-DF2 relaxed only r²SCAN+rVV10's lowest, or failing that HSE06's. Each of these three functionals has its own lattice, which is held. Forces were brought under 0.025 eV/Å. The charges from −2 to +2 were tried. The screened hybrid is a single point on HSE06's structure. It is r²SCAN with a share of exact exchange that follows the sheet's calculated screening, from 6% at short range to 100% at long range. Spin–orbit coupling is only in the values that name it, which are single points with any moment along the normal. Each listed charge's lowest state in the main cell was tested by our DFT code's search for lower electronic states. A charged cell is corrected to a lone defect by our own form of the dielectric-slab correction (after Komsa and others, Phys. Rev. X 4, 031044), with r²SCAN+rVV10's static polarisabilities and the far atoms' potentials. The large cell has 192 sites.", "lab_check_and_known_error": "This kind missed its lab check for levels, sites and ionisation energies, and passed it for the type of doping. The levels were measured by tunnelling in Mo and W dichalcogenides on substrates, while these sheets are free, and are themselves uncertain by 0.1 to 0.35 eV. With spin–orbit shifts added, HSE06's one-electron levels missed 21 measured depths by 0.30 eV on average (14% of the gap, against a mark of 10%), mostly by being shallower, and ordered 87% of clearly different pairs rightly. Its charge transition levels missed 12 by 0.29 eV (15%), the screened hybrid's by 0.27 (14%), and both ordered only 55% rightly. HSE06 had the measured type of doping in 24 of 26 cases, and the site, shape or spin in 10 of 14, some of them measured on thicker crystals, and two hosts' ionisation energies missed by 3% on average. Before doubtful measurements were set aside those were 25 of 29, 10 of 15 and, for three hosts, 6%. No formation energy was checked against a measurement. In r²SCAN+rVV10, and mostly in Mo and W dichalcogenides, a cell about twice as large moved formation energies and levels by 0.02 eV on average (under 1% of the mean energy or gap), though a shallow carrier's can move by 0.2. In that functional VASP repeated 49 formation energies to 0.02 eV on average (0.7% of their mean size), and 99 levels to under 0.01 eV (0.3% of the gap). In 59 cases from across this kind, a search with three times the starts found an HSE06 state that was over 0.1 eV lower (4% of a typical gap) at 10 of 195 charges, by up to 0.85 eV, though at none in a Mo or W dichalcogenide.", "definitions": "A defect counts as named while its guests stay near their sites and no other atom leaves its own by most of a bond. Other defects of the same atoms, such as swaps, weren't searched in full. Charge transition levels are thermodynamic, between the lowest shapes and spins found at each charge, and include the weakly screened energy of charging a sheet in vacuum. Of the band gaps, only the screened hybrid's and G₀W₀'s have that energy too, so a level just beyond another method's edge (a negative depth) can be inside a free sheet's gap. The screened hybrid's depths can be a few tenths of an eV too large, as its gap is mostly wider than G₀W₀'s and lacks spin–orbit coupling. A substrate or a dielectric would narrow the gap, and make donors and acceptors shallower. A carrier spreads over the cell if its mean weight on the outer half of the atoms is over 60% of that on all. A charge that is only such a carrier isn't counted, and a method that doesn't hold a charge has no value for its levels. A defect that is positive at mid-gap acts as a donor, and one that is negative as an acceptor, while a neutral one may still be a deep trap. There two charges are given where a level lies within 0.1 eV, and a neutral defect's spread carrier counts as given up. The screening length is 2π times the in-plane polarisability. One-electron levels are Kohn–Sham eigenvalues above that method's valence band, aligned by the far atoms with no charge correction. They're among the ten bands on either side of the last filled one, less those that spread over the cell. Without spin or spin–orbit coupling each holds two electrons. HSE06's solid reservoirs have r²SCAN+rVV10's cells, which are scaled to its own minimum unless they hold layers, chains or molecules. In a limit that is rich in one of the host's elements, the monolayer sets the other's, and no further compound is considered. A method in which the monolayer is unstable against its elements has no such limits. Heights count from the bent sheet, and nearest atoms are in Å from the defect's middle, with z along the normal. Moments are Hirshfeld's. A small v is a vacancy.", "notes": ["HSE06 suits metals poorly, so its formation energies that rest on metallic Pt are less sure, though the levels don't rest on that. In HSE06, r²SCAN+rVV10 and rev-vdW-DF2 that metal has a cohesion of about 4.9, 6.1 and 5.9 eV an atom.", "HSE06 suits metals poorly, so its formation energies that rest on metallic Ru are less sure, though the levels don't rest on that. In HSE06, r²SCAN+rVV10 and rev-vdW-DF2 that metal has a cohesion of about 5.3, 6.7 and 7.2 eV an atom.", "Ru_Pt–O_Se(+1) is counted, in r²SCAN+rVV10 and the runs that start from it, with a net spin of 3 μB.", "In HSE06 the level to the charge +2 lies well inside the valence band, and isn't listed.", "In HSE06 the level to the charge -2 lies well inside the conduction band, and isn't listed."], "host_values": {"lattice_constants_Å": {"HSE06": [3.692], "r²SCAN+rVV10": [3.684], "rev-vdW-DF2": [3.719]}, "bonds_in_HSE06_Å": {"Pt–Se": [2.5]}, "band_gap_eV": {"HSE06": 1.98, "screened hybrid": 2.47, "r²SCAN+rVV10": 1.57, "rev-vdW-DF2": 1.3, "r²SCAN+rVV10 with spin–orbit coupling": 1.4, "G₀W₀ from r²SCAN, on HSE06's structure": 2.35}, "valence_band_from_the_vacuum_eV": {"HSE06": -6.13, "screened hybrid": -6.44, "r²SCAN+rVV10": -5.95, "rev-vdW-DF2": -5.86, "r²SCAN+rVV10 with spin–orbit coupling": -5.75}, "static_screening_length_in_r²SCAN+rVV10_Å": 45.9, "formation_energy_eV_per_formula_unit": {"HSE06": -1.55, "r²SCAN+rVV10": -1.06, "rev-vdW-DF2": -0.88}}, "formation_energy_when_neutral_eV": {"from hcp Ru, O₂ gas, fcc Pt and solid Se (P3_121)": {"HSE06": 1.27, "r²SCAN+rVV10": 0.94, "rev-vdW-DF2": 1.05, "r²SCAN+rVV10 in the large cell": 1.0}, "on the two limits": "They are lower bounds, since a guest's own compounds with the host's elements may form first, which can raise them by several eV."}, "energy_to_part_it_into_its_two_neutral_defects_eV": {"HSE06": 0.71, "r²SCAN+rVV10": 0.61, "rev-vdW-DF2": 0.53}, "charge_with_the_Fermi_level_at_mid_gap": {"HSE06": "0", "screened hybrid": "0", "r²SCAN+rVV10": "0", "rev-vdW-DF2": "0"}, "charges_stable_within_the_gap": {"HSE06": [0, -1], "screened hybrid": [1, 0, -1]}, "charge_transition_levels": [{"transition": "(+1/0)", "caution": "Some of these results are doubtful; see the notes after them.", "from_the_vacuum_eV": {"HSE06": -6.26, "screened hybrid": -6.23, "r²SCAN+rVV10": -6.08, "rev-vdW-DF2": -6.01, "r²SCAN+rVV10 with spin–orbit coupling": -6.05, "r²SCAN+rVV10 in the large cell": -6.08}, "above_the_valence_band_eV": {"HSE06": -0.13, "screened hybrid": 0.22, "r²SCAN+rVV10": -0.13, "rev-vdW-DF2": -0.15, "r²SCAN+rVV10 with spin–orbit coupling": -0.3, "r²SCAN+rVV10 in the large cell": -0.13}, "below_the_conduction_band_eV": {"HSE06": 2.11, "screened hybrid": 2.26, "r²SCAN+rVV10": 1.7, "rev-vdW-DF2": 1.46, "r²SCAN+rVV10 with spin–orbit coupling": 1.69, "r²SCAN+rVV10 in the large cell": 1.7}, "notes_on_the_results": {"caution": ["At the charge +1, r²SCAN+rVV10 has another shape or spin than HSE06, and rev-vdW-DF2 starts from that."]}}, {"transition": "(0/-1)", "from_the_vacuum_eV": {"HSE06": -4.81, "screened hybrid": -4.75, "r²SCAN+rVV10": -4.72, "rev-vdW-DF2": -4.82, "r²SCAN+rVV10 with spin–orbit coupling": -4.73, "r²SCAN+rVV10 in the large cell": -4.71}, "above_the_valence_band_eV": {"HSE06": 1.32, "screened hybrid": 1.69, "r²SCAN+rVV10": 1.23, "rev-vdW-DF2": 1.04, "r²SCAN+rVV10 with spin–orbit coupling": 1.02, "r²SCAN+rVV10 in the large cell": 1.24}, "below_the_conduction_band_eV": {"HSE06": 0.66, "screened hybrid": 0.78, "r²SCAN+rVV10": 0.34, "rev-vdW-DF2": 0.27, "r²SCAN+rVV10 with spin–orbit coupling": 0.37, "r²SCAN+rVV10 in the large cell": 0.33}}], "agreement_of_the_methods": "HSE06, r²SCAN+rVV10 and rev-vdW-DF2 agree on the sign of the formation energy from the elements, and span 0.33 eV, or 26% of the largest. HSE06, screened hybrid, r²SCAN+rVV10 and rev-vdW-DF2 agree on its charge at mid-gap. From the vacuum, the 4 functionals' (+1/0) levels span 0.25 eV, or 13% of HSE06's gap. From the vacuum, the 4 functionals' (0/-1) levels span 0.10 eV, or 5% of HSE06's gap.", "states": [{"charge": 1, "method": "HSE06", "net_spin_μB": 1, "structure": "One Ru lies 0.17 Å along the normal and 0.38 Å sideways from a site of Pt, with 1 O at 1.87 Å, 5 Se at 2.49 (×2), 2.51, 2.54 and 2.69 Å and 2 Pt at 3.33 Å. One O lies 0.50 Å inwards from a site of Se, with 1 Ru at 1.87 Å and 2 Pt at 2.22 and 2.26 Å. The two sites are 2.50 Å apart. The Ru and the O are 1.86 Å apart.", "largest_moments_μB": ["Ru 1.18", "O 0.25", "Se -0.20", "Se -0.17"], "Bader_charges_e": ["Ru +0.90", "O -0.89"], "one_electron_levels_in_the_gap_eV": {"HSE06": ["0.54: up, empty, 72% on Se, 14% on Ru, 9% on Pt, 5% on O", "1.86: up, empty, 54% on Se, 40% on Pt, 5% on O", "1.38: down, empty, 46% on Ru, 34% on Se, 12% on Pt, 7% on O", "1.57: down, empty, 39% on Ru, 34% on Se, 16% on Pt, 11% on O", "1.91: down, empty, 54% on Se, 38% on Pt, 5% on O"], "r²SCAN+rVV10 with spin–orbit coupling": ["0.08: empty", "0.45: empty", "0.71: empty", "1.25: empty", "1.32: empty"]}, "charge_correction_eV": 0.71, "nearest_atoms": ["Ru -0.02 -0.88 0.12", "O 0.02 0.88 0.73", "Pt 1.79 1.90 -0.14", "Pt -1.80 1.91 -0.12", "Se -0.03 -3.23 -1.19", "Se -1.79 -2.26 1.18", "Se 1.80 -2.20 1.32", "Se 1.84 -0.28 -1.42", "Se -1.87 -0.21 -1.44", "Se -0.02 3.04 -1.46", "Se -3.62 0.86 1.24", "Se 1.79 3.98 1.22", "Se -1.81 4.00 1.25", "Pt 1.80 -4.40 0.05", "Se 3.61 0.89 1.24", "Pt -3.68 -1.27 -0.07", "Pt -1.87 -4.46 -0.01", "Pt 3.67 -1.25 -0.03"], "next_states_found": [{"higher_by_eV": {"HSE06": 0.08}, "net_spin_μB": 3, "structure": "One Ru lies 0.07 Å along the normal and 0.27 Å sideways from a site of Pt, with 1 O at 1.93 Å, 5 Se at 2.50 (×2), 2.55 (×2) and 2.59 Å and 1 Pt at 3.36 Å. One O lies 0.56 Å inwards and 0.09 Å sideways from a site of Se, with 1 Ru at 1.93 Å and 2 Pt at 2.23 and 2.26 Å. The two sites are 2.50 Å apart. The Ru and the O are 1.93 Å apart."}]}, {"charge": 0, "method": "HSE06", "net_spin_μB": 2, "structure": "One Ru lies 0.06 Å along the normal and 0.26 Å sideways from a site of Pt, with 1 O at 1.93 Å, 5 Se at 2.52 (×2), 2.54 (×2) and 2.60 Å and 1 Pt at 3.38 Å. One O lies 0.56 Å inwards and 0.05 Å sideways from a site of Se, with 1 Ru at 1.93 Å and 2 Pt at 2.22 Å. The two sites are 2.50 Å apart. The Ru and the O are 1.94 Å apart.", "largest_moments_μB": ["Ru 1.44", "O 0.29"], "Bader_charges_e": ["Ru +0.94", "O -0.92"], "one_electron_levels_in_the_gap_eV": {"HSE06": ["1.93: up, empty, 54% on Se, 40% on Pt, 5% on O", "1.59: down, empty, 47% on Ru, 33% on Se, 15% on Pt, 5% on O", "1.76: down, empty, 38% on Se, 31% on Ru, 23% on Pt, 8% on O"], "r²SCAN+rVV10 with spin–orbit coupling": ["0.06: filled", "0.80: empty", "1.02: empty", "1.32: empty", "1.37: empty"]}, "nearest_atoms": ["Ru 0.00 -0.91 -0.01", "O 0.00 0.91 0.65", "Pt 1.78 1.97 -0.15", "Pt -1.78 1.97 -0.15", "Se 0.00 -3.18 -1.28", "Se 1.82 -2.14 1.26", "Se -1.82 -2.14 1.26", "Se -1.90 -0.15 -1.48", "Se 1.90 -0.15 -1.48", "Se 0.00 3.11 -1.48", "Se -1.79 4.07 1.22", "Se 1.78 4.07 1.22", "Se 3.60 0.95 1.22", "Se -3.60 0.95 1.23", "Pt 1.83 -4.31 0.00", "Pt -1.83 -4.31 0.00", "Pt 3.69 -1.17 -0.07", "Pt -3.69 -1.17 -0.07"]}, {"charge": -1, "method": "HSE06", "net_spin_μB": 1, "structure": "One Ru lies 0.16 Å sideways from a site of Pt, with 1 O at 2.06 Å and 5 Se at 2.51 (×3) and 2.53 (×2) Å. One O lies 0.65 Å inwards from a site of Se, with 1 Ru at 2.06 Å and 2 Pt at 2.15 Å. The two sites are 2.50 Å apart. The Ru and the O are 2.06 Å apart.", "largest_moments_μB": ["Ru 0.83", "O 0.14"], "Bader_charges_e": ["Ru +0.78", "O -0.94"], "one_electron_levels_in_the_gap_eV": {"HSE06": ["0.02: up, filled, 73% on Se, 15% on Ru, 11% on Pt", "0.16: up, filled, 64% on Se, 20% on Ru, 10% on Pt, 6% on O", "0.21: up, filled, 60% on Se, 24% on Ru, 13% on Pt", "0.06: down, filled, 88% on Se, 10% on Pt", "0.29: down, filled, 43% on Ru, 42% on Se, 13% on Pt", "0.41: down, filled, 44% on Ru, 40% on Se, 11% on Pt, 5% on O"], "r²SCAN+rVV10 with spin–orbit coupling": ["0.05: filled", "0.10 (×2): filled", "0.20: filled", "0.31: filled", "0.45: filled", "0.60: filled", "1.26: empty"]}, "charge_correction_eV": 0.76, "nearest_atoms": ["Ru 0.00 -0.98 -0.11", "O 0.00 0.98 0.54", "Pt -1.75 2.00 -0.18", "Pt 1.75 2.00 -0.18", "Se 1.83 -2.11 1.23", "Se -1.83 -2.11 1.23", "Se 0.00 -3.19 -1.30", "Se 1.91 -0.11 -1.48", "Se -1.91 -0.11 -1.48", "Se 0.00 3.16 -1.52", "Se 3.57 0.98 1.20", "Se -3.57 0.98 1.21", "Se -1.77 4.11 1.20", "Se 1.77 4.11 1.20", "Pt 1.84 -4.29 -0.02", "Pt -1.84 -4.29 -0.02", "Pt 3.69 -1.13 -0.09", "Pt -3.69 -1.13 -0.08"], "next_states_found": [{"higher_by_eV": {"HSE06": 0.34}, "net_spin_μB": 3, "structure": "One Ru lies 0.10 Å along the normal and 0.23 Å sideways from a site of Pt, with 1 O at 1.85 Å, 5 Se at 2.52 (×2), 2.54 (×2) and 2.62 Å and 1 Pt at 3.37 Å. One O lies 0.36 Å inwards and 0.53 Å sideways from a site of Se, with 1 Ru at 1.85 Å and 1 Pt at 2.12 Å. From it, that site's other neighbours are 1 Pt at 2.90 Å. The two sites are 2.50 Å apart. The Ru and the O are 1.85 Å apart."}]}], "lowest_neutral_shapes_of_the_search": [{"method": "r²SCAN+rVV10, roughly, in the small cell", "above_the_lowest_eV": 0.0, "net_spin_μB": 2, "structure": "One Ru lies 0.08 Å along the normal and 0.26 Å sideways from a site of Pt, with 1 O at 1.95 Å and 5 Se at 2.52 (×2), 2.54 (×2) and 2.60 Å. One O lies 0.55 Å inwards from a site of Se, with 1 Ru at 1.95 Å and 2 Pt at 2.23 Å. The two sites are 2.50 Å apart. The Ru and the O are 1.95 Å apart."}, {"method": "r²SCAN+rVV10, roughly, in the small cell", "above_the_lowest_eV": 2.26, "net_spin_μB": 0, "structure": "One Ru lies 0.08 Å along the normal and 0.13 Å sideways from a site of Pt, with 5 Se at 2.46 (×2), 2.48 (×2) and 2.56 Å and 1 O at 2.47 Å. One O lies 0.12 Å outwards and 1.22 Å sideways from a site of Se, with 1 Se at 1.81 Å, 1 Pt at 2.20 Å and 1 Ru at 2.47 Å. From it, that site's other neighbours are 1 Pt at 3.59 Å. The two sites are 2.51 Å apart. Of the host's atoms, these have drawn apart: Pt–Se from 2.51 to 3.38 Å. The Ru and the O are 2.47 Å apart."}], "run_times": ["r²SCAN+rVV10 single point in our DFT code (36 atoms): 16 s on 4 vCPUs (AMD EPYC).", "r²SCAN+rVV10 rough relaxations of the search, up to eight in turn, in our DFT code, 20 runs (36 atoms): 83 to 2,058 s each on 4 vCPUs (AMD EPYC 9755).", "relaxations with a learned potential, and not DFT (36 atoms): 5 s on one shared H100.", "r²SCAN+rVV10 single point in our DFT code, 7 runs (75 atoms): 33 to 182 s each on 16 vCPUs (AMD EPYC, AMD EPYC 9755).", "r²SCAN+rVV10 relaxation in our DFT code, 11 runs (75 atoms): 115 to 507 s each on 16 vCPUs (AMD EPYC 9755, Intel Xeon 6975P-C).", "HSE06 single point in our DFT code (75 atoms): 195 s on 16 vCPUs (AMD EPYC).", "HSE06 relaxation in our DFT code, 15 runs (75 atoms): 15 to 33 s each on one H100.", "HSE06 search for a lower electronic state in our DFT code, 5 runs (75 atoms): 40 to 87 s each on one H100.", "r²SCAN+rVV10 search for a lower electronic state in our DFT code, 5 runs (75 atoms): 492 to 1,046 s each on 16 vCPUs (AMD EPYC 9755, Intel Xeon Platinum 8375C).", "screened hybrid single point in our DFT code (75 atoms): 23 s on one H200.", "screened hybrid single point with a search for a lower electronic state in our DFT code, 5 runs (75 atoms): 45 to 122 s each on one H100.", "rev-vdW-DF2 single point in our DFT code (75 atoms): 33 s on 16 vCPUs (AMD EPYC).", "rev-vdW-DF2 relaxation with a search for a lower electronic state in our DFT code, 5 runs (75 atoms): 136 to 487 s each on 16 vCPUs (AMD EPYC 9755).", "r²SCAN+rVV10 spin–orbit single point in our DFT code (75 atoms): 12 s on one H100.", "r²SCAN+rVV10 spin–orbit single point with a search for a lower electronic state in our DFT code, 5 runs (75 atoms): 19 to 49 s each on one H100.", "r²SCAN+rVV10 single point in our DFT code (192 atoms): 16 s on one H200.", "r²SCAN+rVV10 relaxation in our DFT code, 5 runs (192 atoms): 19 to 36 s each on one H100."]}